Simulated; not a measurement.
{"material": "amorphous Ti₅₈Hf₃₁Sr₁₁ oxide", "family": "amorphous high-κ oxides", "design": {"base": "Ti", "second": "Hf", "second_percent": 31, "third": "Sr", "third_percent": 11, "fourth": null, "fourth_percent": 0, "nitrogen": 0}, "nominal_atomic_percent": {"Hf": 10.73, "O": 65.4, "Sr": 3.81, "Ti": 20.07}, "method": "The learned potential PET-MAD-S 1.6 cooled 6 melts of about 100 atoms (starting temperature 3700 to 4500 K) at 82 to 98 K/ps, with its pressure corrected to DFT's, to 45% of their starting temperature, and then to 300 K in a few ps. r²SCAN+rVV10 then relaxed each glass's atoms and volume at 0 K. Springs kept the hot anions from pairing. So fast a quench leaves more disorder than a real glass has, and the composition may really crystallise or unmix. VASP then calculated the cells in r²SCAN+rVV10 at one k-point, without spin. A cell counts as relaxed if no force is over 0.15 eV/Å. A learned potential proposes how the ions follow a strain or a field, and directions in which it slides are pinned. That can leave one cell's modulus a fifth too high. The moduli are Voigt's averages, an upper bound. Neighbours are counted within 1.32 times the cation's usual distance to its three nearest anions, and their means are over the cations. The mean bond length averages each kind of bond's median. The formation energy is from the elements' crystals and molecules, whose runs had their own cutoff and k-meshes, with no correction. The electrons' responses are plain r²SCAN's. The spectrum is of independent electrons on a finer mesh, with the empty bands raised by HSE06's shift. Tauc's line is fitted where α is 30,000 to 200,000 per cm, and no gap is given where it ends well below the cells' lowest transitions. The index is at 633 nm, from ε∞ in a finite field, with that spectrum's dispersion.", "check_against_measurements": {"summary": "Against measurements on dense films and bulk glasses of oxides and oxynitrides, this method's mean error, and its root-mean-square error in a change, were: density 1% low and 5% (45 cases); Young's modulus 18% low and 21% (29 cases); index 1% high and 3% (34 cases); dielectric constant κ 3% low and 37% (76 cases); Tauc gap 13% low and 23% (31 cases, and 1 with no value). Over amorphous materials of all sorts, they were 1% high and 2% for 50 bond lengths, and 1% high and 13% for 53 coordination numbers. No formation energy or thermal conductivity was compared.", "properties": {"density": {"bar": "met", "least_change_taken_as_resolved": "12%"}, "Young's modulus": {"bar": "missed, with an error in a change of 21% (23% among films), against a bar of 11% and 64% for predicting no change", "least_change_taken_as_resolved": "26%"}, "refractive index": {"bar": "missed, with an error in a change of 4.1% among films, against a bar of 3.5% and 19% for predicting no change", "least_change_taken_as_resolved": "7%"}, "dielectric constant κ": {"bar": "missed, with an error in a change of 37% (45% among films), against a bar of 15% and 90% for predicting no change", "least_change_taken_as_resolved": "57%"}, "Tauc gap": {"bar": "missed, with an error in a change of 23%, against a bar of 9% and 39% for predicting no change", "least_change_taken_as_resolved": "26%"}, "mean bond length": {"bar": "missed, with an error in a change of 2.7% among films, against a bar of 2% and 22% for predicting no change", "least_change_taken_as_resolved": "4%"}, "mean coordination number": {"bar": "missed, with an error in a change of 13% (15% among films), against a bar of 10% and 69% for predicting no change", "least_change_taken_as_resolved": "17%"}}}, "density_g_per_cm3": {"mean": 5.723, "standard_error": 0.09, "cells": 6}, "youngs_modulus_gpa": {"mean": 110.979, "standard_error": 9.549, "cells": 6}, "refractive_index": {"mean": 2.216, "standard_error": 0.021, "cells": 4}, "static_dielectric_constant": {"mean": 23.237, "standard_error": 1.589, "cells": 4}, "tauc_gap_ev": {"mean": 4.24, "standard_error": 0.027, "cells": 4}, "mean_coordination": {"mean": 6.019, "standard_error": 0.093, "cells": 6}, "mean_bond_length_angstrom": {"mean": 2.085, "standard_error": 0.006, "cells": 6}, "formation_energy_ev_per_atom": {"mean": -3.466, "standard_error": 0.008, "cells": 6}, "reuss_lower_bound_on_youngs_modulus_gpa": 92.195, "neighbours": {"Hf": {"O": {"number": 6.531, "median_distance_angstrom": 2.111}}, "O": {"Hf": {"number": 1.069, "median_distance_angstrom": 2.111}, "Sr": {"number": 0.455, "median_distance_angstrom": 2.606}, "Ti": {"number": 1.662, "median_distance_angstrom": 1.925}}, "Sr": {"O": {"number": 7.739, "median_distance_angstrom": 2.606}}, "Ti": {"O": {"number": 5.417, "median_distance_angstrom": 1.925}}}, "spectrum": {"note": "Near and below the gap it includes the defect states that so fast a quench leaves.", "photon_energy_ev": [3.2, 3.7, 4.2, 4.7, 5.2, 5.7, 6.2, 6.7, 7.2], "epsilon_2": [0.0, 0.0, 0.04, 0.669, 2.535, 4.364, 4.913, 4.922, 4.861]}, "notes_on_the_results": {"remarks": ["HSE06's highest filled and lowest empty levels at Γ, which may be a defect's, lie 4.20, 4.09, 4.23, 4.19 eV apart in the cells. It puts the six levels on each side of the gap 1.20 eV further apart, on average, than r²SCAN does.", "Tauc's line is fitted to the cells' mean r²SCAN spectrum of independent electrons, raised by that much, where α is 30,000 to 200,000 cm⁻¹. α first reaches 10,000 cm⁻¹ at 4.35 eV and 100,000 cm⁻¹ at 4.85 eV.", "The cells' own indices are 2.189, 2.175, 2.228, 2.270, and those cells' mean density is 5.826 g/cm³."]}, "run_times": ["melt and quench on the learned potential PET-MAD-S 1.6 (with VASP's single points, to correct its pressure), 6 runs (98 to 101 atoms): 6,459 to 10,129 s each on 4 vCPUs (AMD EPYC).", "r²SCAN+rVV10 relaxation in VASP, 6 runs (98 to 101 atoms): 394 to 1,583 s each on 16 vCPUs (AMD EPYC, Intel Xeon).", "r²SCAN response to a field in VASP, 4 runs (98 to 101 atoms): 783 to 2,538 s each on 16 vCPUs (AMD EPYC).", "r²SCAN+rVV10 force constants in VASP, 4 runs (98 to 101 atoms): 408 to 2,420 s each on 16 vCPUs (AMD EPYC).", "r²SCAN+rVV10 elastic constants in VASP, 6 runs (98 to 101 atoms): 995 to 1,627 s each on 16 vCPUs (AMD EPYC).", "HSE06 levels in VASP, 4 runs (98 to 101 atoms): 134 to 337 s each on 16 vCPUs (AMD EPYC, Intel Xeon).", "r²SCAN optical spectrum in VASP, 4 runs (98 to 101 atoms): 531 to 1,030 s each on 16 vCPUs (AMD EPYC, Intel Xeon)."]}